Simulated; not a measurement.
{"formula": "C8H13N2O5P", "space_group": "Pc", "property": "orbital make-up of the electronic states", "method": {"name": "r²SCAN+rVV10, with Löwdin's projections of the states", "program": "our DFT code", "known_error": "In our tests on 61 crystals, our DFT code and VASP agreed within 0.05 eV on a centre and 1 point on a share nine times in ten, but another choice of orbitals often changes a share by 10 to 60% of itself, and typically moves a centre by 0.1 eV, or by 0.3 for an early metal's d and 0.7 for a metal's p."}, "notes": ["Our DFT code projects the states on free atoms' orbitals, made orthogonal by Löwdin's method, and our own script averages over energy, so counts and shares are approximate.", "A shell's centre is the mean energy of the middle 80% of its filled states, over all its element's atoms, and its marks are the means around their 10% and 90% points. Its count includes its share of the bonds, so a formally empty shell has one too.", "Energies are from the valence-band top, and states are counted down to −12 eV. A shell may have gaps between its marks, so its centre is a mean and needn't be a level. Weight in a distant band can pull a mark far out, and the centre too.", "The shares of the highest filled and the lowest empty state are means over any states that are degenerate with them. Those within 0.3 eV can differ, since a flatter band nearby can outweigh that state.", "The rest of the states lies in shells that aren't named, such as most elements' outer s, or in no orbital, as between the atoms.", "The remaining notes are on the crystal's structure and ground state.", "The gap in r²SCAN+rVV10 is typically 20 to 30% too narrow, by our tests."], "caution": "Some of these results are doubtful; see the notes after them.", "structure": {"cell": {"a": 4.38, "b": 13.688, "c": 9.273, "beta": 113.52}, "sites": [["C", "2a", 0, 0.0186, 0], ["C", "2a", 0.023, 0.3987, 0.3413], ["C", "2a", 0.0252, 0.198, 0.9799], ["C", "2a", 0.2006, 0.1058, 0.9795], ["C", "2a", 0.3347, 0.3664, 0.8025], ["C", "2a", 0.6365, 0.3146, 0.9089], ["C", "2a", 0.8306, 0.4095, 0.1678], ["C", "2a", 0.8615, 0.3351, 0.0604], ["H", "2a", 0.2305, 0.0993, 0.8682], ["H", "2a", 0.1721, 0.3168, 0.7125], ["H", "2a", 0.2027, 0.3985, 0.8686], ["H", "2a", 0.2881, 0.4115, 0.3728], ["H", "2a", 0.3218, 0.1954, 0.2919], ["H", "2a", 0.4471, 0.1085, 0.0757], ["H", "2a", 0.4048, 0.4263, 0.7435], ["H", "2a", 0.6242, 0.1895, 0.7613], ["H", "2a", 0.753, 0.017, 0.9037], ["H", "2a", 0.783, 0.1451, 0.5688], ["H", "2a", 0.9302, 0.4516, 0.4018], ["H", "2a", 0.9712, 0.0259, 0.1112], ["H", "2a", 0.997, 0.3248, 0.3792], ["P", "2a", 0.1851, 0.0982, 0.4976], ["O", "2a", 0.1861, 0.1146, 0.3369], ["O", "2a", 0.3753, 0.255, 0.2324], ["O", "2a", 0.5323, 0.1049, 0.6297], ["O", "2a", 0.634, 0.4766, 0.1109], ["O", "2a", 0.9541, 0.1746, 0.5326], ["N", "2a", 0.0984, 0.2609, 0.0984], ["N", "2a", 0.7429, 0.2303, 0.8649]], "relaxed_in": "r²SCAN+rVV10", "starting_structure": "a measured one from the Crystallography Open Database"}, "values": {"filled_shells": {"C 2p": {"electrons_per_atom": 2.8, "centre_eV": -4.92, "lower_mark_eV": -8.9, "upper_mark_eV": -1.5}, "H 1s": {"electrons_per_atom": 0.6, "centre_eV": -5.29, "lower_mark_eV": -10.0, "upper_mark_eV": -2.9}, "P 3p": {"electrons_per_atom": 1.3, "centre_eV": -5.44, "lower_mark_eV": -9.6, "upper_mark_eV": -2.9}, "O 2p": {"electrons_per_atom": 4.8, "centre_eV": -3.2, "lower_mark_eV": -7.7, "upper_mark_eV": -0.7}, "N 2p": {"electrons_per_atom": 3.2, "centre_eV": -6.44, "lower_mark_eV": -10.6, "upper_mark_eV": -1.7}}, "shares_within_0.3_eV_of_the_valence_band_top_percent": {"O 2p": 52, "C 2p": 38, "N 2p": 3, "H 1s": 3, "the rest": 4}, "shares_within_0.3_eV_of_the_conduction_band_bottom_percent": {"C 2p": 59, "O 2p": 22, "N 2p": 9, "H 1s": 5, "the rest": 4}, "shares_of_the_highest_filled_state_percent": {"C 2p": 60, "O 2p": 29, "N 2p": 6, "H 1s": 4, "the rest": 2}, "shares_of_the_lowest_empty_state_percent": {"C 2p": 58, "O 2p": 22, "N 2p": 10, "H 1s": 6, "the rest": 4}}, "ground_state": {"method": "r²SCAN+rVV10", "program": "our DFT code", "energy_above_hull_meV_per_atom": 235, "magnetic_order": "none"}, "notes_on_the_results": {"notes": ["What a shell has below the lowest energy that is counted, as in the 2s bands of N, O and F, is left out, so its count can be short. That limit may run through a band here, so the marks and centres of N 2p may depend on it.", "The remaining notes are on the crystal's structure and ground state.", "Its volume ends 5% smaller than in the measured structure from which it began. The calculation leaves out thermal and zero-point expansion."]}, "run_times": {"this_property": ["Our DFT code, r²SCAN+rVV10 single point with density of states (58 atoms, 54 k-points, 364-point k-mesh for the density of states): 2.7 min on 16 vCPUs (AMD EPYC)."]}}